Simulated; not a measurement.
{"formula": "Y3ONS2", "space_group": "C2/m", "property": "point defect", "of": {"defect": "O vacancy"}, "method": {"name": "r²SCAN supercell at one k-point, searched from several starting structures in PBEsol, corrected for its size, and set against HSE06's band edges", "program": "VASP 6.6.1, with our DFT code for the band edges and the permittivity, and pydefect 0.10.1 for the correction", "known_error": "Seven anion vacancies' levels were 0.6 eV from measured ones on average; formation energies were 0.5 eV off for Schottky and Frenkel pairs, nearly all in halides, and a like calculation of neutral oxygen vacancies was 0.8 eV off."}, "notes": ["Charges from +2 to 0 were calculated, in a supercell of 56 atoms whose images lie 9.5 Å apart. There, at one mean-value k-point, away from Γ, VASP relaxed five defect structures with PBEsol, and then, with r²SCAN, the best at each charge that the defect held. A relaxation stops, often at its first step in the second functional, once it is predicted to gain under 4 meV more in the first or 8 meV in the second, and that gain is counted. One that runs out of steps may have up to 50 meV left. The size correction (after Kumagai and Oba) uses a static permittivity of 12.4 to 14.9 by axis.", "The remaining notes are on the crystal's structure and ground state.", "The gap in r²SCAN is typically 20 to 30% too narrow, by our tests."], "caution": "Some of these results are doubtful; see the notes after them.", "structure": {"cell": {"a": 15.134, "b": 3.825, "c": 9.522, "beta": 99.54}, "sites": [["Y", "4i", 0.0524, 0, 0.2625], ["Y", "4i", 0.1967, 0, 0.672], ["Y", "4i", 0.3895, 0, 0.0555], ["O", "4i", 0.4599, 0, 0.8613], ["N", "4i", 0.0951, 0, 0.8055], ["S", "4i", 0.2152, 0, 0.1519], ["S", "4i", 0.3648, 0, 0.5302]], "relaxed_in": "r²SCAN", "starting_structure": "a calculated one, made by putting other elements into a structure from the Materials Project or the Crystallography Open Database and relaxing it with the learned potential PET-OMat"}, "values": {"host_band_gap_eV": 3.24, "stable_charges": [2, 1, 0], "further_charges_may_be_stable": true, "transition_levels": [{"charges": "+2/+1", "above_valence_band_eV": 1.97, "below_conduction_band_eV": 1.27}, {"charges": "+1/0", "above_valence_band_eV": 2.74, "below_conduction_band_eV": 0.5}], "formation_energy_with_fermi_level_at_valence_band_top_eV": {"+2": -3.84, "+1": -1.87, "0": 0.87}, "formation_energy_with_fermi_level_in_mid_gap_eV": -0.6, "growth_for_these_energies": {"favours_the_defect": "most", "chemical_potentials_from_elements_at_0_K_eV": {"O": -5.79}, "in_equilibrium_with": ["the phases into which the crystal would decompose, in its place", "solid Y₄N₂S₃ from the Materials Project", "solid Y₂O₂S from the Materials Project", "solid YN from the Materials Project", "solid Y₅S₆ from Alexandria"]}, "opposite_growth": {"chemical_potentials_from_elements_at_0_K_eV": {"O": -4.76}, "in_equilibrium_with": ["the phases into which the crystal would decompose, in its place", "N₂ gas at 1000 K and 1 bar", "solid Y₄N₂S₃ from the Materials Project", "solid Y₂O₂S from the Materials Project", "solid Y₂S₃ (structure by analogy)"], "adds_to_formation_energy_eV": 1.03}, "unpaired_electrons": {"+2": 0, "+1": 1, "0": 0}, "capture_of_a_carrier": {"charge_before": 1, "captures": "hole", "zero_phonon_line_eV": 1.97, "relaxation_energy_eV": 0.72, "mean_phonon_energy_meV": 41, "huang_rhys_factor": 17.8, "classical_barrier_to_nonradiative_capture_eV": 0.54, "emission_peak_if_radiative_eV": 1.25, "emission_width_at_300_K_eV": 0.5}}, "ground_state": {"method": "r²SCAN", "program": "our DFT code", "energy_above_hull_meV_per_atom": 7, "magnetic_order": "none"}, "notes_on_the_results": {"notes": ["Aligned by the mean electrostatic potential, HSE06's valence-band top lies 0.49 eV below r²SCAN's, and its conduction-band bottom 0.16 eV above r²SCAN's, whose gap is 2.59 eV with the supercell's settings. Unless it is said below, a deep level stays put while those edges move, so its depth changes by that edge's shift.", "At a charge of +2, its 4 nearest Y (at first 2.24 to 2.29 Å away) move about 0.25 Å outwards, and its nearest O (at first 2.72 Å away) moves about 0.3 Å inwards. At a charge of +1, with one unpaired electron and 78% of the atoms' spin on four Y, its 4 nearest Y (at first 2.24 to 2.29 Å away) move about 0.15 Å outwards, and its nearest O (at first 2.72 Å away) moves about 0.15 Å inwards. At a charge of 0, its 4 nearest Y (at first 2.24 to 2.29 Å away) move about 0.1 Å outwards, and its nearest O (at first 2.72 Å away) moves about 0.1 Å inwards.", "These energies put the crystal 7 meV per atom above its competing phases of other formulas, which is within the functional's error, so it is taken as level with them, which narrows the chemical potentials' range or fixes them.", "At a charge of +1 the defect can capture a hole from the valence-band top, which frees 1.97 eV. The atoms then move, by 2.9 amu^½ Å in mass-weighted distance, and give 0.72 eV to phonons, so the emission peaks at 1.25 eV. Of that relaxation, 0.21 eV is the correction for the cell's size, mostly for the ions' polarisation beyond it. The motion and its forces are only those within the cell. By the forces that set off that motion, the phonons' mean energy is 41 meV, and so the Huang–Rhys factor is 18. That makes the band 0.40 eV wide at half its height in the cold, and 0.50 eV at 300 K. The two states' parabolas cross 0.54 eV up, which is the classical barrier to capture without light. Any error in HSE06's gap passes into these energies. Stiff modes rule the phonons' mean energy, so the Huang–Rhys factor is a lower bound. In our tests in GaN, this method's emission peaks were 0.15 to 0.9 eV too low.", "No run was made at a negative charge, since the search stops where PBEsol shows no level of the defect's own for more electrons, so such a state isn't ruled out.", "N₂ and O₂ are taken as no richer than at 1000 K and 1 bar, and all else is at 0 K. With the Fermi level less than 1.92 eV above the valence-band top its energy is below zero, so it would form until it had pushed the Fermi level back.", "HSE06 often makes so wide a gap too narrow, by a few tenths of an eV or, in the widest, by over 2 eV, so levels may lie further from one edge or both than is given, and one just inside the true gap may be missed. The edges' error also passes into the formation energies of charged states, and of those with a shallow or localised carrier."]}, "run_times": {"this_property": ["Our DFT code, r²SCAN single point (14 atoms, 36 k-points): 8 s on 4 vCPUs (AMD EPYC).", "Our DFT code, HSE06 single point with band energies (14 atoms, 36 k-points, bands at 3 k-points): 80 s on 16 vCPUs (AMD EPYC).", "Our DFT code, r²SCAN single point with band energies (14 atoms, 81 k-points, bands at 4 k-points): 13 s on 4 vCPUs (AMD EPYC).", "Our DFT code, r²SCAN DFPT Γ-point phonons, permittivity and Born charges with their ground state (14 atoms, 60 k-points, further k-points of its own for the field's response): 60 s on 16 vCPUs (AMD EPYC).", "pydefect, finite-size charge corrections, 7 runs: 2 to 3 s each on 4 vCPUs, summing to 17 s.", "Its runs, timed or not, include those on the perfect crystal, and any on an element, but not those behind its hull of competing phases."]}}